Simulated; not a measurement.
{"formula": "ThPtH", "space_group": "P2_1/m", "property": "electric field gradients and quadrupole couplings", "method": {"name": "r²SCAN", "program": "dft", "known_error": "These runs use's own PAW data, which differ from the ground state's."}, "notes": ["The gradients are for atoms at rest. Vzz is the tensor's principal value of largest size. A coupling is the size of eQVzz/h, for the isotope's tabulated quadrupole moment Q (Stone, IAEA, INDC(NDS)-0833, 2021).", "Spin–orbit coupling is left out, which can move the gradients at and beside Th and Pt. In our tests it moved some heavy elements' by next to nothing, and Bi's in Bi₂Se₃ by over half.", "We haven't compared a gradient at Th and Pt with measurement, so the known error doesn't cover it.", "Our tests had no ²H."], "caution": "Some of these results are doubtful; see the notes after them.", "structure": {"cell": {"a": 3.873, "b": 4.014, "c": 6.856, "beta": 102.46}, "sites": [["Th", "2e", 0.1693, 0.25, 0.2926], ["Pt", "2e", 0.3883, 0.25, 0.8594], ["H", "2e", 0.7465, 0.25, 0.5029]], "relaxed_in": "r²SCAN", "starting_structure": "a calculated one from the Alexandria database"}, "values": {"sites": {"Th": {"Vzz_1e21_V_per_m2": -8.48, "asymmetry": 0.31, "isotope": "229Th", "quadrupole_coupling_size_MHz": 638, "highest_NQR_line_MHz": 188}, "Pt": {"Vzz_1e21_V_per_m2": 31.9, "asymmetry": 0.9, "Vzz_axis": "at 88° to its shortest bond (to Pt)"}, "H": {"Vzz_1e21_V_per_m2": 0.03}}}, "ground_state": {"method": "r²SCAN", "program": "dft", "energy_above_hull_meV_per_atom": 0, "magnetic_order": "none"}, "notes_on_the_results": {"notes": ["By Löwdin's projections in the DFT code, Pt's d orbitals hold 8.94 electrons, and dxy + dx²−y² − (dxz + dyz)/2 − dz² is +0.01, with z along the axis of Vzz. These counts move charge from anions to cations, so they compare only between sites with like neighbours, and to about 0.03 electron. A positive imbalance makes Vzz more positive, but uneven p orbitals, which aren't counted, often outweigh it.", "The gradient at Pt is what is left of large parts that cancel.", "At Th and H, a coarser mesh of k-points may change the gradient by up to a quarter, or by 0.04 × 10²¹ V/m² where it is small.", "At H the asymmetry comes out as 0.17, and 2H's coupling and highest NQR line as 0.0019 and 0.0015 MHz. Only Vzz is given as a value, and it shows only that the gradient is near zero, since in a metal so small a one may be mostly the k-mesh's noise.", "Where the asymmetry is near 1, Vzz's sign and axis say little."]}, "run_times": {"this_property": ["r²SCAN single point with electric field gradients (6 atoms, 3,600 k-points): 90 s on 4 vCPUs (Intel Xeon).", "r²SCAN single point with electric field gradients on a coarser k-mesh as a check (6 atoms, 1,792 k-points): 48 s on 4 vCPUs (Intel Xeon).", "r²SCAN single point (6 atoms, 792 k-points): 14 s on 4 vCPUs (AMD EPYC).", "Together these used 10 vCPU-minutes."]}}